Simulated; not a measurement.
{"formula": "Ca4SmO(BO3)3", "space_group": "Cm", "property": "electric field gradients and quadrupole couplings", "method": {"name": "r²SCAN", "program": "our DFT code", "known_error": "In our tests on 74 crystals, 83 quadrupole couplings of various elements lay typically 10% from the measured ones, and within 25% four times in five, though small ones can be far off."}, "notes": ["The gradients are for atoms at rest. Vzz is the tensor's principal value of largest size. A coupling is the size of eQVzz/h, for the isotope's tabulated quadrupole moment Q (Stone, IAEA, INDC(NDS)-0833, 2021). A site's number counts its element's sites in the structure's order.", "Any hyperfine field from the 4f moments of Sm is left out.", "The remaining notes are on the crystal's structure and ground state.", "Sm is calculated as trivalent, with its 4f electrons held in the core, so their moment and levels are left out. Its PAW file is pslibrary's, regenerated with an added f projector that was set by agreement with VASP.", "Sm's empty 4f level may really lie below the conduction band, and narrow the gap.", "The gap in r²SCAN is usually too narrow, unless a real 4f level lies inside it."], "caution": "Some of these results are doubtful; see the notes after them.", "structure": {"cell": {"a": 8.093, "b": 15.981, "c": 3.574, "beta": 101.35}, "sites": [["Ca", "4b", 0, 0.1129, 0], ["Ca", "4b", 0.1242, 0.3176, 0.331], ["Sm", "2a", 0.3578, 0, 0.6705], ["B", "2a", 0.7355, 0, 0.3736], ["B", "4b", 0.3106, 0.1944, 0.7558], ["O", "2a", 0.1822, 0, 0.0901], ["O", "2a", 0.5618, 0, 0.2762], ["O", "4b", 0.1543, 0.1708, 0.5578], ["O", "4b", 0.3215, 0.4252, 0.4222], ["O", "4b", 0.3273, 0.269, 0.9502], ["O", "4b", 0.4496, 0.1437, 0.7547]], "relaxed_in": "r²SCAN", "starting_structure": "a measured one from the Crystallography Open Database"}, "values": {"sites": {"Ca1": {"Vzz_1e21_V_per_m2": 2.82, "asymmetry": 0.36, "isotope": "43Ca", "quadrupole_coupling_size_MHz": 2.78, "highest_NQR_line_MHz": 0.588}, "Ca2": {"Vzz_1e21_V_per_m2": -1.21, "asymmetry": 0.89, "isotope": "43Ca", "quadrupole_coupling_size_MHz": 1.19, "highest_NQR_line_MHz": 0.234}, "Sm": {"Vzz_1e21_V_per_m2": null}, "B1": {"Vzz_1e21_V_per_m2": 2.75, "asymmetry": 0.03, "Vzz_axis": "along c", "isotope": "11B", "quadrupole_coupling_size_MHz": 2.7, "highest_NQR_line_MHz": 1.35}, "B2": {"Vzz_1e21_V_per_m2": 2.69, "asymmetry": 0.09, "Vzz_axis": "at 89° to its shortest bond (to O)", "isotope": "11B", "quadrupole_coupling_size_MHz": 2.64, "highest_NQR_line_MHz": 1.32}, "O1": {"Vzz_1e21_V_per_m2": -1.05, "asymmetry": 0.47, "isotope": "17O", "quadrupole_coupling_size_MHz": 0.651, "highest_NQR_line_MHz": 0.188}, "O2": {"Vzz_1e21_V_per_m2": -5.56, "asymmetry": 0.82, "isotope": "17O", "quadrupole_coupling_size_MHz": 3.44, "highest_NQR_line_MHz": 0.936}, "O3": {"Vzz_1e21_V_per_m2": -5.76, "asymmetry": 0.57, "isotope": "17O", "quadrupole_coupling_size_MHz": 3.57, "highest_NQR_line_MHz": 1.01}, "O4": {"Vzz_1e21_V_per_m2": -6.0, "asymmetry": 0.58, "isotope": "17O", "quadrupole_coupling_size_MHz": 3.71, "highest_NQR_line_MHz": 1.05}, "O5": {"Vzz_1e21_V_per_m2": -5.3, "asymmetry": 0.64, "isotope": "17O", "quadrupole_coupling_size_MHz": 3.28, "highest_NQR_line_MHz": 0.922}, "O6": {"Vzz_1e21_V_per_m2": -5.17, "asymmetry": 0.91, "isotope": "17O", "quadrupole_coupling_size_MHz": 3.2, "highest_NQR_line_MHz": 0.859}}}, "ground_state": {"method": "r²SCAN", "program": "our DFT code", "energy_above_hull_meV_per_atom": 0, "magnetic_order_without_4f_moments": "none"}, "notes_on_the_results": {"notes": ["In 10²¹ V/m², Vzz comes out as −16.0 (asymmetry 0.75) at Sm. That isn't given as a value, since the 4f electrons are frozen as a round shell, which leaves out their own gradient.", "By Löwdin's projections, B1's p orbital along the axis of Vzz holds 0.55 electrons, and the two across it 0.65 each on average; B2's p orbital along the axis of Vzz holds 0.56 electrons, and the two across it 0.65 each on average. These counts move charge from anions to cations, so they compare only between sites with like neighbours, and to about 0.03 electron. In our tests an imbalance of under 0.2 electron followed the gradient poorly.", "Where the asymmetry is near 1, Vzz's sign and axis say little."]}, "run_times": {"this_property": ["Our DFT code, r²SCAN single point with electric field gradients (18 atoms, 192 k-points): 8 s on 16 vCPUs (AMD EPYC).", "Our DFT code, r²SCAN single point (18 atoms, 192 k-points): 19 s on 16 vCPUs (AMD EPYC).", "Together these used 7.2 vCPU-minutes."]}}